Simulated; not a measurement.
{"formula": "SrSn2Se4", "space_group": "Fdd2", "property": "the gap, split-off energies, and Rashba and valley splittings of an insulator", "method": {"name": "a study of the band edges with spin–orbit coupling, starting from the crystal as relaxed in r²SCAN+rVV10", "program": "dft", "settings": {"functional": "r2SCAN"}, "run_in": "r²SCAN with spin–orbit coupling", "as_run": ["The DFT code calculated the crystal again in r²SCAN with spin–orbit coupling, self-consistently and with no atom moved."], "in_general": "The DFT code finds the band edges self-consistently with spin–orbit coupling, on the ground state's structure. A Rashba or other linear coefficient is half the slope at which the spins' branches part, from where time reversal joins them. In r²SCAN, split-off energies lie typically 5% under the measurements in Carrier and Wei (arXiv:cond-mat/0403409). One giant Rashba splitting matches Sakano's photoemission (arXiv:1205.3005). The gaps are too narrow. The DFT code gives the levels and spins. Our own scripts take their differences and slopes, and take the crystal field out of a split-off energy by Hopfield's model."}, "notes": ["The DFT code calculated the crystal again in r²SCAN with spin–orbit coupling, self-consistently and with no atom moved."], "structure": {"cell": {"a": 21.085, "b": 21.079, "c": 15.098}, "sites": [["Sr", "8a", 0, 0, 0], ["Sr", "8a", 0, 0, 0.4777], ["Sr", "16b", 0.0031, 0.2465, 0.9911], ["Sn", "16b", 0.0575, 0.1259, 0.1938], ["Sn", "16b", 0.0856, 0.3764, 0.2714], ["Sn", "16b", 0.1064, 0.3744, 0.7759], ["Sn", "16b", 0.1126, 0.1247, 0.7525], ["Se", "16b", 0.0376, 0.3744, 0.5915], ["Se", "16b", 0.0249, 0.1221, 0.8676], ["Se", "16b", 0.0147, 0.1274, 0.3503], ["Se", "16b", 0.0299, 0.3763, 0.0771], ["Se", "16b", 0.1099, 0.2228, 0.6539], ["Se", "16b", 0.1101, 0.028, 0.6511], ["Se", "16b", 0.1191, 0.2224, 0.1422], ["Se", "16b", 0.1191, 0.0288, 0.1432]], "relaxed_in": "r²SCAN+rVV10", "starting_structure": "a measured one from the Crystallography Open Database"}, "values": {"band_gap_with_spin–orbit_coupling_in_r²SCAN_in_eV": 1.49, "split-off_energy_of_the_valence_edge_in_r²SCAN_in_eV": null, "spin_splitting_at_the_valence_edge_in_r²SCAN_in_meV": 10, "linear_coefficient_of_the_valence_edge's_spin_splitting_in_r²SCAN_in_eV_Å": null, "share_of_Rashba's_pattern_in_the_valence_edge's_spins_in_r²SCAN_in_%": null, "share_of_the_valence_edge's_spins_on_one_axis_in_r²SCAN_in_%": null, "overall_share_of_the_valence_edge's_spins_on_one_axis_in_r²SCAN_in_%": null, "split-off_energy_of_the_conduction_edge_in_r²SCAN_in_eV": null, "spin_splitting_at_the_conduction_edge_in_r²SCAN_in_meV": 8, "linear_coefficient_of_the_conduction_edge's_spin_splitting_in_r²SCAN_in_eV_Å": null, "share_of_Rashba's_pattern_in_the_conduction_edge's_spins_in_r²SCAN_in_%": null, "share_of_the_conduction_edge's_spins_on_one_axis_in_r²SCAN_in_%": null, "overall_share_of_the_conduction_edge's_spins_on_one_axis_in_r²SCAN_in_%": null, "valley_splitting_of_the_valence_edge_in_r²SCAN_in_meV": 0}, "notes_on_the_results": {"notes": ["Band gap with the coupling: 1.49 eV, indirect, from a point near k = (0.25, 0, 0.29) to a point near k = (0, 0.08, 0.42), against 1.52 eV without it. At the conduction edge's k-point the direct gap is only 46 meV wider. Here k is in the reciprocal axes of the conventional cell.", "Without the coupling, neither edge is a threefold level that lies clear of the other bands, so no split-off energy is given.", "Spins at the valence edge: the band's two branches lie 10 meV apart. The edge lies 0.142 Å⁻¹ from Γ, where time reversal makes them meet, and 38 meV higher than the band there. That is more than the splitting, so the edge has been moved by something else, and no linear coefficient describes it. Close to Γ the band's branches part by 2αk, with α of 0.10 eV Å across [0 0 1] and next to nothing along it, which doesn't count as the edge's.", "Spins at the conduction edge: the band's two branches lie 8.1 meV apart. The edge lies 0.175 Å⁻¹ from Γ, where time reversal makes them meet, and 93 meV lower than the band there. That is more than the splitting, so the edge has been moved by something else, and no linear coefficient describes it. Close to Γ the band's branches part by 2αk, with α of 0.18 eV Å along [0 1 0] and next to nothing across it, which doesn't count as the edge's."]}, "run_times": {"this_calculation": ["r²SCAN single point, 2 runs (56 atoms): 18 s (2×2×2 k-mesh) and 90 s (3×3×3 k-mesh) on 16 vCPUs.", "r²SCAN single point with band energies, 3 runs (56 atoms, 2×2×2 k-mesh): from 89 s (bands at 14 k-points) to 4.3 min (bands at 39 k-points) on 16 vCPUs, summing to 9.2 min.", "r²SCAN+SOC single point with band energies (56 atoms, 2×2×2 k-mesh, with a search for the band edges over many further k-points): 19 min on 16 vCPUs (AMD EPYC).", "Together these used 8.1 vCPU-hours."]}}